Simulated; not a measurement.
{"formula": "Rb2SrCuF6", "space_group": "I4/mmm", "property": "magnetic ground state among collinear orders", "method": {"name": "r²SCAN", "program": "dft", "known_error": "On insulators without a U in our tests, it told rightly whether a magnet has a net moment or is an antiferromagnet in 124 of 135, missed measured ordered moments by 0.4 μB on average, and gave an order to 9 of 22 that really have none. Its competing phases and elements may have used any of our builds. Put on one zero, their energies agreed within 0.13 meV per atom in nine of ten, but about one magnetic run in fifty ended in another state."}, "notes": ["The moments are spins alone, and a site's is that within a sphere whose radius is about 0.4 of its atom's shortest bond.", "A label such as F1 counts that element's sites, in the structure's order."], "caution": "Some of these results are doubtful; see the notes after them.", "structure": {"cell": {"a": 6.297, "c": 8.52}, "sites": [["Rb", "4d", 0, 0.5, 0.25], ["Sr", "2a", 0, 0, 0], ["Cu", "2b", 0, 0, 0.5], ["F", "4e", 0, 0, 0.2783], ["F", "8h", 0.2642, 0.2642, 0]], "relaxed_in": "r²SCAN", "starting_structure": "a calculated one from the Alexandria database"}, "values": {"magnetic_order": "antiferromagnetic", "kind_of_order_is_decided_in_this_method": false, "net_moment_μB_per_formula_unit": 0.0, "site_moments_μB": {"Cu": [0.79, -0.79], "F1": [0.06, -0.06]}, "list_of_orders": [{"order": "the ground state's order (spins opposed in half of the Cu–Cu pairs at 6.16 Å and half at 6.30 Å)", "energy_meV_per_magnetic_atom": -0.4}, {"order": "parallel spins", "energy_meV_per_magnetic_atom": 0}, {"order": "spins opposed in half of the Cu–Cu pairs at 6.16 Å and all at 6.30 Å", "energy_meV_per_magnetic_atom": 0.0}, {"order": "spins opposed in all of the Cu–Cu pairs at 6.16 Å and none at 6.30 Å", "energy_meV_per_magnetic_atom": 0.0}]}, "ground_state": {"method": "r²SCAN", "program": "dft", "energy_above_hull_meV_per_atom": 68}, "notes_on_the_results": {"notes": ["By their coarse meshes of k-points, the list's energies can be several meV off.", "The lowest orders that were compared lie within 1 meV per magnetic atom of each other, so in this method the crystal would order only below about 10 K, if at all, unless other pairs of spins couple more strongly.", "The magnetic order is undecided, since the lowest states are too close to rank with confidence. One of them has a net moment of 1.0 μB per formula unit, and the values are for another. Spins are opposed in half of the Cu–Cu pairs at 6.16 Å and in half at 6.30 Å. The spins form alternating (101) layers, 5.1 Å apart. With its spins parallel, the net moment is 1.00 μB per formula unit, which counts the spin outside the spheres too.", "This is the lowest state found from five collinear starts. The list's distances and energies, per Cu, are from rougher runs with fewer k-points, on the structure relaxed from parallel spins. With the full k-points, and relaxed only where that promised a gain, this state lies 0.4 meV per Cu below parallel spins. Relaxing this order promised next to no gain, so its structure is the one to which the parallel start relaxed. The gap depends on the order: in r²SCAN and on the same k-points, another state, with a net moment of 1.0 μB per formula unit, has a gap that is 0.17 eV narrower. The list leaves out the state without moments, which lies at +710.", "Without a U, the gap in r²SCAN of a compound with moments on an open d shell can be several times too narrow."]}}